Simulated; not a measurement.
{"formula": "La3Co2Sn7", "space_group": "Cmmm", "property": "surface energy and work function", "of": {"face": "(0 1 0)", "terminations": ["2 Sn, with Co at 1.01 Å beneath it as cut", "LaSn, with 2 Sn at 2.51 Å beneath it as cut"]}, "method": {"name": "r²SCAN on a slab", "program": "dft", "known_error": "In our r²SCAN tests on four faces of Fe and Ni, work functions were 0.25 to 1.0 eV too low, and Fe's mean surface energy matched measurement; other magnets' are untested."}, "notes": ["The slab was started in the crystal's magnetic order, and no other was tried at the face.", "The surface stress is rough: in our test on one face of a metal, it went from 0.8 to 1.9 N/m with the mesh and the thickness.", "The moments are sizes, for each element's outermost atoms, however deep those lie. Each is within a sphere whose radius is about 0.4 of its atom's shortest bond, so a change in that bond at the face changes the value by that alone.", "The cut breaks 18.7 La–Sn (3.41 to 3.42 Å), 18.7 Sn–Sn (3.41 to 3.42 Å) and 4.7 La–Co (3.52 Å) bonds per nm², for the two new faces together.", "The slab's two sides differ, so its energy and stress are their means, and any pair of numbers is in the order of the terminations.", "The slab is bare and stoichiometric. A learned potential (PET-OMat) chose its cut and starting positions, from which r²SCAN relaxed it, with its middle held. A reconstruction may have been missed, and no other thickness was tried.", "The values leave out spin–orbit coupling.", "The remaining notes are on the crystal's structure and ground state.", "r²SCAN puts the magnetic metals Cr, Fe and Co too low in energy beside many of their compounds, so one that has been made can seem unstable, most of all where that element is among its competing phases."], "caution": "The crystal's structure or ground state is in some doubt; see the notes after the results.", "values": {"mean_surface_energy_J_per_m2": 0.91, "work_function_eV": [4.48, 3.23], "mean_tensile_surface_stress_averaged_over_directions_N_per_m": 0.2, "outer_atoms_move_out_from_slab_middle_A": [{"Sn": {"least": -0.03, "greatest": 0.07}}, {"Sn": -0.14, "La": -0.16}], "moment_within_spheres_of_topmost_atoms_μB": [{"Co": 1.44}, {"Co": 0.58}], "their_moment_within_spheres_in_the_crystal_μB": [{"Co": 0.71}, {"Co": 0.71}]}, "structure": {"cell": {"a": 4.62, "b": 27.691, "c": 4.639}, "sites": [["La", "2a", 0, 0, 0], ["La", "4j", 0, 0.3152, 0.5], ["Co", "4i", 0, 0.1271, 0], ["Sn", "2c", 0.5, 0, 0.5], ["Sn", "4i", 0, 0.2174, 0], ["Sn", "4i", 0, 0.4094, 0], ["Sn", "4j", 0, 0.0907, 0.5]], "relaxed_in": "r²SCAN", "starting_structure": "a measured one from the Crystallography Open Database", "slab": {"atoms": 12, "thickness_A": 13.8, "surface_cell": {"a": 4.64, "b": 4.62, "gamma": 90.0}}}, "ground_state": {"method": "r²SCAN", "program": "dft", "energy_above_hull_meV_per_atom": 4, "magnetic_order": "ferromagnetic"}, "notes_on_the_results": {"notes": ["The remaining notes are on the crystal's structure and ground state.", "DFT often gives a metal weak moments that the real one lacks, so this one's may not be real."]}, "run_times": {"this_property": ["The learned potential PET-OMat, first guess at the structure, which DFT may not use (12 atoms): 8 s on 4 vCPUs (Intel Xeon).", "The learned potential PET-OMat, screening and relaxations of candidate slabs, 3 runs (at most 96 atoms): from 33 s (1 face) to 3.6 min (15 faces) on 16 vCPUs, summing to 4.7 min.", "r²SCAN relaxation in a fixed cell, 3 runs (spin-polarised, cell with vacuum): from 51 s (12 atoms, 64 k-points, 5 steps) to 11 min (48 atoms, 18 k-points, 11 steps) on 16 vCPUs (AMD EPYC), summing to 18 min.", "r²SCAN single point, 6 runs (spin-polarised): from 54 s (12 atoms, 144 k-points, cell with vacuum) to 7.5 min (12 atoms, 828 k-points) on 16 vCPUs, summing to 23 min.", "Together these used 12 vCPU-hours.", "These runs were for 3 cuts of its faces together."]}}